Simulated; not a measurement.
{"material": "Au on InGaAs₂(001)", "family": "semiconductors under one contact", "design": {"semiconductor": "InGaAs2", "face": "(001)", "contact": "Au"}, "name": "Au on InGaAs₂(001)", "semiconductor": "InGaAs2", "semiconductor_face": "(001)", "contact": "Au", "contact_structure": "fcc", "contact_space_group": "Fm-3m", "spin": "none, so any magnetic order is left out", "terminating_element": null, "segregated_element": null, "method": "Periodic cells of alternating semiconductor and contact, each with two interfaces and its own orientation of the contact, which takes the strain. The learned potential PET-MAD chose each cell's endings and arrangement. Our DFT code then relaxed all but the semiconductor's middle in r²SCAN (PAW, 480 eV). A barrier joins r²SCAN's Fermi level to the bulk's HSE06 band edges through the electrostatic potential in that middle, with spin–orbit coupling in the valence edge. It and the interface energy are means of the cell's two interfaces. The interface energy is against the bulk semiconductor and the strained contact, whose strain energy is the learned potential's, at the chemical potentials given, which are in the middle of any range that is left free, and against the pure element for any added atoms. That with no reservoir has each cell at the potentials that favour it least, of those that the two crystals allow with the difference between the two mixed elements held as given. A relaxation has settled once its forces are under 0.12 eV/Å and the next step promises under 0.03 eV, or once they are under 0.35 eV/Å and two steps have gained under 0.03 eV.", "check_against_measurements": {"summary": "The calculated electron barriers were compared with 84 published values, for cleanly laid metals and a few silicides on 16 semiconductors, and their difference between two semiconductors under one contact was 0.42 eV off (root mean square), or 0.38 eV without two partly finished cases. Diamond, SiC, GaN and ZnO were then set aside, as their barriers had been 0.6 to 1.2 eV off in separate checks of changing the contact, and on the other eleven it was 0.30 eV off, against 0.58 eV for predicting none, with barriers that were 0.16 eV too low on average, and nearly 0.4 eV on ZnS, ZnTe and CdTe. The difference between two contacts on one III–V crystal was worse than predicting none, and so was that between two nitrides or other such compounds on Si or Ge. On Ge, counting a later comparison, six of the seven contacts that were calculated under 0.35 eV measure 0.49 to 0.60. The ordered alloys, InAs, GaSb, AlSb, AlP, BP, BAs, BeTe, CdSe, the polar faces of CdS, compound contacts on any of these but Si and Ge, hole barriers, interface energies and the effect of changing the face are unchecked.", "properties": {"electron barrier": {"bar": "missed, with an error in a change of 0.42 eV, against a bar of 0.40 and 1.50 for predicting no change, once two partly finished cases are counted", "least_change_taken_as_resolved": "0.45 eV"}}, "failed": {"a barrier's change between two contacts on one III–V crystal": "an error in a change of 0.22 eV, against a bar of 0.40 and 0.17 for predicting no change", "a barrier's change between two nitrides or other such compounds on Si or Ge": "an error in a change of 0.36 eV, against a bar of 0.40 and 0.26 for predicting no change"}}, "notes": ["arsenic's chemical potential is against its layers as r²SCAN relaxed them, which lie much further apart than in grey arsenic", "every interface is clean and at 0 K; the search lets the outer 3 to 4 Å of each crystal mix, which for a reactive metal can take up most or all of the contact, as that may be only 11 Å thick", "the search is short and can miss the lowest arrangement, and the barriers have no image lowering or band bending", "the k-mesh is shifted to leave out the zone's centre, so states at a band's very edge aren't sampled; a negative barrier means that the Fermi level lies in the band, and its size is rough", "VASP supplied the band edges' small steps from the k-mesh to the true extrema, and the spin–orbit shift", "the two mixed elements' chemical potentials differ as the energies of formation of InAs and GaAs do, or as nearly as the contact allows", "InGaAs₂ is an ordered crystal, which stands for the alloy with equal parts"], "caution": "Some of these results are doubtful; see the notes after them.", "electron_barrier_eV": 0.09, "hole_barrier_eV": 0.43, "hse06_band_gap_eV": 0.52, "interface_energy_J_per_m2": 0.35, "interface_energy_with_no_reservoir_J_per_m2": 0.57, "values_are": "means over the cells", "cells_without_a_result": 0, "barrier_standard_error_eV": 0.07, "barrier_standard_error_is": "from the 0.14 eV by which such a contact's cells usually scatter", "chemical_potentials_against_the_elements_eV": {"In": -0.36, "Ga": -0.49, "As": -0.36, "Au": 0.0}, "cells": [{"contact_face": "(100)", "contact_strains_percent": [0.7, 0.7], "area_angstrom2": 69.0, "formula": "As32Au56Ga16In20", "electron_barrier_eV": 0.14, "hole_barrier_eV": 0.38, "interface_energy_J_per_m2": 0.28, "k_mesh": [4, 4, 1], "largest_force_eV_per_angstrom": 0.061, "relaxation_settled": true, "thickest_mixed_layer_angstrom": 0.0, "contact_atoms": 56, "contact_atoms_over_3.6_angstrom_from_the_semiconductors": 40, "structure_from_the_learned_potential": {"lattice_angstrom": [[8.308, 0.0, 0.0], [0.0, 8.308, 0.0], [-4.144, -0.025, 40.21]], "species": ["Au", "Au", "Au", "Au", "Au", "Au", "Au", "Au", "Au", "Au", "Au", "Au", "Au", "Au", "Au", "Au", "In", "In", "In", "In", "As", "As", "As", "As", "Ga", "Ga", "Ga", "Ga", "As", "As", "As", "As", "In", "In", "In", "In", "As", "As", "As", "As", "Ga", "Ga", "Ga", "Ga", "As", "As", "As", "As", "In", "In", "In", "In", "As", "As", "As", "As", "Ga", "Ga", "Ga", "Ga", "As", "As", "As", "As", "In", "In", "In", "In", "As", "As", "As", "As", "Ga", "Ga", "Ga", "Ga", "As", "As", "As", "As", "In", "In", "In", "In", "Au", "Au", "Au", "Au", "Au", "Au", "Au", "Au", "Au", "Au", "Au", "Au", "Au", "Au", "Au", "Au", "Au", "Au", "Au", "Au", "Au", "Au", "Au", "Au", "Au", "Au", "Au", "Au", "Au", "Au", "Au", "Au", "Au", "Au", "Au", "Au", "Au", "Au", "Au", "Au"], "cartesian_positions_angstrom": [[4.149, 4.164, -14.379], [8.303, 4.164, -14.379], [8.303, 0.01, -14.378], [4.149, 0.01, -14.378], [6.225, 6.242, -14.368], [2.071, 6.242, -14.368], [6.225, 2.088, -14.368], [2.071, 2.088, -14.368], [8.304, 6.241, -12.357], [4.15, 6.241, -12.357], [8.304, 2.089, -12.357], [4.15, 2.09, -12.356], [2.072, 0.01, -12.181], [6.226, 4.164, -12.18], [6.226, 0.01, -12.181], [2.072, 4.164, -12.18], [2.077, 6.242, -10.325], [2.077, 2.086, -10.325], [6.231, 6.242, -10.325], [6.231, 2.086, -10.325], [8.309, 6.235, -8.668], [4.154, 6.235, -8.668], [4.154, 2.081, -8.668], [8.309, 2.081, -8.668], [0.004, 0.004, -7.29], [8.312, 4.158, -7.29], [4.158, 0.004, -7.29], [4.158, 4.158, -7.29], [6.236, 8.308, -5.927], [6.236, 4.154, -5.927], [2.081, 0.0, -5.927], [2.081, 4.154, -5.927], [6.231, 6.231, -4.323], [6.231, 2.077, -4.323], [2.077, 6.231, -4.323], [2.077, 2.077, -4.323], [0.0, 6.231, -2.726], [8.308, 2.077, -2.726], [4.154, 6.231, -2.726], [4.154, 2.077, -2.726], [0.0, 0.0, -1.363], [8.308, 4.154, -1.363], [4.154, 0.0, -1.363], [4.154, 4.154, -1.363], [6.231, 8.308, 0.0], [6.231, 4.154, 0.0], [2.077, 0.0, 0.0], [2.077, 4.154, 0.0], [6.231, 6.231, 1.597], [6.231, 2.077, 1.597], [2.077, 6.231, 1.597], [2.077, 2.077, 1.597], [0.0, 6.231, 3.195], [8.308, 2.077, 3.195], [4.154, 6.231, 3.195], [4.154, 2.077, 3.195], [0.0, 0.0, 4.557], [8.308, 4.154, 4.557], [4.154, 0.0, 4.557], [4.154, 4.154, 4.557], [6.232, 8.304, 5.926], [6.232, 4.149, 5.926], [2.077, -0.005, 5.926], [2.077, 4.149, 5.926], [2.074, 2.072, 7.524], [6.228, 2.072, 7.524], [6.228, 6.226, 7.524], [2.074, 6.226, 7.524], [8.306, 2.07, 9.126], [8.306, 6.224, 9.127], [4.152, 2.07, 9.127], [4.152, 6.224, 9.127], [-0.001, 4.146, 10.487], [8.307, 8.3, 10.487], [4.153, 8.3, 10.488], [4.153, 4.146, 10.487], [2.076, 4.139, 11.868], [6.23, 4.139, 11.868], [6.23, 8.293, 11.868], [2.076, 8.293, 11.868], [6.226, 6.215, 13.523], [6.226, 2.061, 13.523], [2.07, 6.215, 13.523], [2.07, 2.061, 13.523], [4.149, 2.058, 15.379], [4.149, 6.212, 15.379], [8.303, 6.212, 15.38], [8.303, 2.058, 15.38], [2.076, 8.292, 15.554], [6.227, 8.292, 15.554], [6.226, 4.138, 15.554], [2.075, 4.138, 15.554], [6.229, 2.061, 17.563], [2.075, 6.215, 17.563], [6.229, 6.215, 17.563], [2.075, 2.06, 17.563], [-0.002, 4.136, 17.578], [-0.002, 8.29, 17.578], [4.152, 8.29, 17.58], [4.152, 4.136, 17.58], [6.231, 8.292, 19.634], [4.154, 6.215, 19.638], [6.231, 4.138, 19.634], [4.154, 2.06, 19.638], [2.076, 8.292, 19.634], [-0.0, 6.215, 19.638], [2.076, 4.138, 19.634], [-0.0, 2.06, 19.638], [4.156, 8.293, 21.704], [2.078, 6.216, 21.704], [4.156, 4.139, 21.704], [2.078, 2.062, 21.704], [0.002, 8.293, 21.704], [6.233, 6.216, 21.704], [0.002, 4.139, 21.704], [6.233, 2.062, 21.704], [2.08, 8.294, 23.77], [0.003, 6.217, 23.775], [2.08, 4.14, 23.77], [0.003, 2.062, 23.775], [6.234, 8.294, 23.77], [4.157, 6.217, 23.775], [6.234, 4.14, 23.77], [4.157, 2.062, 23.775]]}, "structure_relaxed_in_r2scan": {"lattice_angstrom": [[8.308, 0.0, 0.0], [0.0, 8.308, 0.0], [-4.145, -0.027, 40.046]], "species": ["Au", "Au", "Au", "Au", "Au", "Au", "Au", "Au", "Au", "Au", "Au", "Au", "Au", "Au", "Au", "Au", "In", "In", "In", "In", "As", "As", "As", "As", "Ga", "Ga", "Ga", "Ga", "As", "As", "As", "As", "In", "In", "In", "In", "As", "As", "As", "As", "Ga", "Ga", "Ga", "Ga", "As", "As", "As", "As", "In", "In", "In", "In", "As", "As", "As", "As", "Ga", "Ga", "Ga", "Ga", "As", "As", "As", "As", "In", "In", "In", "In", "As", "As", "As", "As", "Ga", "Ga", "Ga", "Ga", "As", "As", "As", "As", "In", "In", "In", "In", "Au", "Au", "Au", "Au", "Au", "Au", "Au", "Au", "Au", "Au", "Au", "Au", "Au", "Au", "Au", "Au", "Au", "Au", "Au", "Au", "Au", "Au", "Au", "Au", "Au", "Au", "Au", "Au", "Au", "Au", "Au", "Au", "Au", "Au", "Au", "Au", "Au", "Au", "Au", "Au"], "cartesian_positions_angstrom": [[4.15, 4.164, -14.367], [8.304, 4.164, -14.367], [8.304, 0.01, -14.366], [4.15, 0.01, -14.366], [6.227, 6.241, -14.345], [2.073, 6.241, -14.345], [6.227, 2.087, -14.345], [2.073, 2.087, -14.345], [8.305, 6.239, -12.362], [4.151, 6.239, -12.362], [8.305, 2.086, -12.362], [4.151, 2.086, -12.362], [2.074, 0.008, -12.171], [6.228, 4.162, -12.171], [6.228, 0.008, -12.171], [2.074, 4.162, -12.171], [2.076, 6.239, -10.34], [2.076, 2.084, -10.34], [6.23, 6.239, -10.34], [6.23, 2.084, -10.34], [8.308, 6.234, -8.674], [4.153, 6.234, -8.675], [4.153, 2.08, -8.675], [8.308, 2.08, -8.674], [0.002, 0.002, -7.302], [8.31, 4.157, -7.302], [4.156, 0.002, -7.302], [4.156, 4.157, -7.302], [6.233, 8.309, -5.928], [6.233, 4.155, -5.928], [2.079, 0.0, -5.928], [2.079, 4.155, -5.928], [6.231, 6.231, -4.323], [6.231, 2.077, -4.323], [2.077, 6.231, -4.323], [2.077, 2.077, -4.323], [0.0, 6.231, -2.726], [8.308, 2.077, -2.726], [4.154, 6.231, -2.726], [4.154, 2.077, -2.726], [0.0, 0.0, -1.363], [8.308, 4.154, -1.363], [4.154, 0.0, -1.363], [4.154, 4.154, -1.363], [6.231, 8.308, 0.0], [6.231, 4.154, 0.0], [2.077, 0.0, 0.0], [2.077, 4.154, 0.0], [6.231, 6.231, 1.597], [6.231, 2.077, 1.597], [2.077, 6.231, 1.597], [2.077, 2.077, 1.597], [0.0, 6.231, 3.195], [8.308, 2.077, 3.195], [4.154, 6.231, 3.195], [4.154, 2.077, 3.195], [0.0, 0.0, 4.557], [8.308, 4.154, 4.557], [4.154, 0.0, 4.557], [4.154, 4.154, 4.557], [6.231, 8.304, 5.932], [6.231, 4.15, 5.932], [2.077, -0.004, 5.932], [2.077, 4.15, 5.932], [2.076, 2.073, 7.54], [6.23, 2.073, 7.54], [6.23, 6.227, 7.54], [2.076, 6.227, 7.54], [8.307, 2.07, 9.147], [8.307, 6.224, 9.147], [4.153, 2.07, 9.147], [4.153, 6.224, 9.147], [0.001, 4.146, 10.524], [8.309, 8.301, 10.524], [4.155, 8.301, 10.524], [4.155, 4.146, 10.524], [2.078, 4.143, 11.9], [6.232, 4.143, 11.9], [6.232, 8.298, 11.9], [2.078, 8.297, 11.9], [6.232, 6.219, 13.571], [6.232, 2.065, 13.571], [2.076, 6.219, 13.571], [2.076, 2.065, 13.571], [4.154, 2.062, 15.407], [4.154, 6.216, 15.407], [8.308, 6.216, 15.408], [8.308, 2.062, 15.408], [2.079, 8.293, 15.603], [6.231, 8.293, 15.603], [6.231, 4.139, 15.603], [2.078, 4.139, 15.603], [6.232, 2.061, 17.592], [2.078, 6.215, 17.592], [6.232, 6.215, 17.592], [2.078, 2.061, 17.592], [0.001, 4.138, 17.615], [0.001, 8.292, 17.615], [4.155, 8.292, 17.616], [4.155, 4.138, 17.616], [6.234, 8.292, 19.625], [4.156, 6.216, 19.632], [6.234, 4.138, 19.626], [4.156, 2.061, 19.632], [2.079, 8.292, 19.626], [0.002, 6.216, 19.632], [2.079, 4.138, 19.626], [0.002, 2.061, 19.632], [4.158, 8.293, 21.655], [2.08, 6.215, 21.655], [4.158, 4.138, 21.655], [2.08, 2.061, 21.655], [0.004, 8.293, 21.655], [6.234, 6.216, 21.655], [0.004, 4.138, 21.655], [6.234, 2.061, 21.655], [2.082, 8.292, 23.675], [0.004, 6.215, 23.68], [2.082, 4.138, 23.675], [0.004, 2.061, 23.68], [6.236, 8.292, 23.675], [4.158, 6.215, 23.68], [6.236, 4.138, 23.675], [4.158, 2.061, 23.68]]}}, {"contact_face": "(111)", "contact_strains_percent": [0.7, -3.1], "area_angstrom2": 86.3, "formula": "As40Au68Ga20In28", "electron_barrier_eV": 0.06, "hole_barrier_eV": 0.46, "interface_energy_J_per_m2": 0.32, "rough_electron_barriers_at_the_semiconductors_upper_and_lower_faces_from_the_field_in_its_middle_eV": [0.17, -0.05], "k_mesh": [6, 2, 1], "largest_force_eV_per_angstrom": 0.033, "relaxation_settled": true, "thickest_mixed_layer_angstrom": 0.9, "contact_atoms": 68, "contact_atoms_over_3.6_angstrom_from_the_semiconductors": 40, "structure_from_the_learned_potential": {"lattice_angstrom": [[4.154, 4.154, 0.0], [-12.462, 8.308, 0.0], [-7.196, 2.797, 40.625]], "species": ["Au", "Au", "Au", "Au", "Au", "Au", "Au", "Au", "Au", "Au", "Au", "Au", "Au", "In", "Au", "Au", "Au", "Au", "Au", "Au", "Au", "Au", "Au", "Au", "In", "In", "In", "In", "In", "As", "As", "As", "As", "As", "Ga", "Ga", "Ga", "Ga", "Ga", "As", "As", "As", "As", "As", "In", "In", "In", "In", "In", "As", "As", "As", "As", "As", "Ga", "Ga", "Ga", "Ga", "Ga", "As", "As", "As", "As", "As", "In", "In", "In", "In", "In", "As", "As", "As", "As", "As", "Ga", "Ga", "Ga", "Ga", "Ga", "As", "As", "As", "As", "As", "In", "In", "In", "In", "In", "As", "As", "As", "As", "As", "Ga", "Ga", "Ga", "Ga", "Ga", "As", "As", "As", "As", "As", "In", "In", "In", "In", "In", "Au", "Au", "Au", "Au", "Au", "Au", "Au", "Au", "Au", "In", "In", "Au", "Au", "Au", "Au", "Au", "Au", "Au", "Au", "Au", "Au", "Au", "Au", "Au", "Au", "Au", "Au", "Au", "Au", "Au", "Au", "Au", "Au", "Au", "Au", "Au", "Au", "Au", "Au", "Au", "Au", "Au", "Au", "Au", "Au", "Au", "Au"], "cartesian_positions_angstrom": [[-5.848, 8.103, -15.298], [-7.927, 6.034, -15.255], [-8.608, 8.798, -15.133], [-2.383, 4.634, -15.092], [-3.064, 7.416, -15.193], [-10.7, 6.724, -15.173], [3.157, 3.276, -14.974], [1.057, 1.173, -15.041], [-5.147, 5.314, -15.175], [-1.711, 1.86, -14.964], [0.388, 3.965, -14.917], [-4.491, 2.582, -14.966], [-9.754, 9.874, -12.696], [-4.226, 8.59, -12.809], [-6.284, 6.583, -12.845], [-7.004, 9.244, -12.651], [-3.535, 5.84, -12.682], [-0.783, 5.09, -12.501], [-2.912, 3.088, -12.578], [1.997, 4.349, -12.321], [-0.116, 2.31, -12.492], [-9.032, 7.176, -12.643], [-11.814, 7.876, -12.477], [-5.644, 3.864, -12.229], [-2.054, 6.176, -10.292], [1.988, 2.437, -10.274], [-2.041, 1.978, -10.254], [-6.288, 10.572, -10.372], [-6.179, 5.849, -10.278], [-8.334, 10.434, -8.718], [-8.326, 6.21, -8.759], [-4.135, 6.216, -8.671], [0.012, 6.219, -8.649], [-0.005, 2.106, -8.604], [-8.29, 8.314, -7.356], [-4.15, 4.148, -7.274], [-4.18, 8.326, -7.305], [0.032, -0.007, -7.264], [-0.002, 4.179, -7.237], [-10.345, 8.305, -5.942], [-6.246, 4.156, -5.942], [-6.243, 8.306, -5.947], [2.097, 4.155, -5.919], [-2.083, 4.155, -5.91], [-6.231, 10.385, -4.323], [-2.077, 6.231, -4.323], [-6.231, 6.231, -4.323], [-10.385, 10.385, -4.323], [-2.077, 2.077, -4.323], [-8.308, 6.231, -2.726], [0.0, 6.231, -2.726], [-4.154, 6.231, -2.726], [-8.308, 10.385, -2.726], [0.0, 2.077, -2.726], [-8.308, 8.308, -1.363], [-4.154, 4.154, -1.363], [-4.154, 8.308, -1.363], [0.0, 0.0, -1.363], [0.0, 4.154, -1.363], [-10.385, 8.308, 0.0], [-6.231, 4.154, 0.0], [-6.231, 8.308, 0.0], [2.077, 4.154, 0.0], [-2.077, 4.154, 0.0], [-6.231, 10.385, 1.597], [-2.077, 6.231, 1.597], [-6.231, 6.231, 1.597], [-10.385, 10.385, 1.597], [-2.077, 2.077, 1.597], [-8.308, 6.231, 3.195], [0.0, 6.231, 3.195], [-4.154, 6.231, 3.195], [-8.308, 10.385, 3.195], [0.0, 2.077, 3.195], [-8.308, 8.308, 4.557], [-4.154, 4.154, 4.557], [-4.154, 8.308, 4.557], [0.0, 0.0, 4.557], [0.0, 4.154, 4.557], [-10.383, 8.297, 5.922], [-6.232, 4.141, 5.93], [-6.227, 8.296, 5.927], [2.076, 4.16, 5.922], [-2.081, 4.16, 5.925], [2.072, 2.075, 7.503], [-6.223, 6.218, 7.525], [-6.222, 10.374, 7.521], [-2.096, 2.086, 7.521], [-2.09, 6.225, 7.543], [-8.312, 10.379, 9.1], [-0.005, 2.098, 9.099], [-8.296, 6.207, 9.131], [-0.009, 6.233, 9.144], [-4.166, 6.205, 9.16], [-0.02, 0.015, 10.427], [-8.31, 8.301, 10.46], [-4.139, 8.287, 10.509], [0.008, 4.154, 10.498], [-4.161, 4.131, 10.545], [-10.414, 8.309, 11.792], [-6.239, 8.333, 11.859], [2.106, 4.165, 11.848], [-2.057, 4.104, 11.9], [-2.093, 8.207, 11.936], [-6.302, 6.222, 13.425], [-6.408, 10.439, 13.475], [-10.352, 10.366, 13.448], [-1.991, 6.099, 13.642], [-1.958, 2.038, 13.592], [-8.447, 6.778, 15.203], [-4.278, 6.1, 15.32], [-8.366, 9.718, 15.308], [0.37, 5.058, 15.289], [0.163, 2.273, 15.35], [-4.825, 3.376, 15.617], [2.901, 3.922, 15.536], [-10.856, 8.163, 15.584], [-2.165, 4.046, 15.683], [-3.129, 8.583, 15.88], [-6.135, 8.205, 15.987], [-10.236, 10.194, 17.722], [-9.51, 7.412, 18.041], [-1.224, 5.368, 18.03], [1.533, 4.661, 17.977], [-3.989, 6.048, 18.197], [-7.488, 9.52, 18.132], [-0.554, 2.592, 18.025], [-3.305, 3.271, 18.14], [-6.774, 6.691, 18.279], [-8.143, 12.28, 18.065], [-6.032, 3.957, 18.305], [-4.682, 8.819, 18.324], [1.078, 3.012, 20.429], [-8.646, 10.635, 20.512], [-1.021, 0.94, 20.469], [-10.699, 8.567, 20.478], [-7.958, 7.877, 20.664], [-5.179, 7.185, 20.758], [-2.406, 6.486, 20.664], [-5.885, 9.962, 20.678], [-7.253, 5.11, 20.76], [-4.47, 4.422, 20.689], [-1.697, 3.722, 20.528], [0.36, 5.792, 20.5], [0.593, 1.414, 22.901], [-9.11, 9.04, 23.044], [2.667, 3.493, 22.934], [-7.04, 11.112, 23.058], [-8.421, 6.273, 23.167], [-5.651, 5.59, 23.2], [-2.878, 4.884, 23.07], [-6.356, 8.353, 23.192], [-3.578, 7.653, 23.186], [-0.798, 6.966, 23.065], [-2.191, 2.112, 22.925], [-0.1, 4.193, 22.928]]}, "structure_relaxed_in_r2scan": {"lattice_angstrom": [[4.154, 4.154, 0.0], [-12.462, 8.308, 0.0], [-7.232, 2.823, 40.592]], "species": ["Au", "Au", "Au", "Au", "Au", "Au", "Au", "Au", "Au", "Au", "Au", "Au", "Au", "In", "Au", "Au", "Au", "Au", "Au", "Au", "Au", "Au", "Au", "Au", "In", "In", "In", "In", "In", "As", "As", "As", "As", "As", "Ga", "Ga", "Ga", "Ga", "Ga", "As", "As", "As", "As", "As", "In", "In", "In", "In", "In", "As", "As", "As", "As", "As", "Ga", "Ga", "Ga", "Ga", "Ga", "As", "As", "As", "As", "As", "In", "In", "In", "In", "In", "As", "As", "As", "As", "As", "Ga", "Ga", "Ga", "Ga", "Ga", "As", "As", "As", "As", "As", "In", "In", "In", "In", "In", "As", "As", "As", "As", "As", "Ga", "Ga", "Ga", "Ga", "Ga", "As", "As", "As", "As", "As", "In", "In", "In", "In", "In", "Au", "Au", "Au", "Au", "Au", "Au", "Au", "Au", "Au", "In", "In", "Au", "Au", "Au", "Au", "Au", "Au", "Au", "Au", "Au", "Au", "Au", "Au", "Au", "Au", "Au", "Au", "Au", "Au", "Au", "Au", "Au", "Au", "Au", "Au", "Au", "Au", "Au", "Au", "Au", "Au", "Au", "Au", "Au", "Au", "Au", "Au"], "cartesian_positions_angstrom": [[-5.832, 8.094, -15.318], [-7.908, 6.03, -15.27], [-8.6, 8.798, -15.147], [-2.377, 4.625, -15.11], [-3.045, 7.398, -15.22], [-10.68, 6.711, -15.173], [3.17, 3.272, -14.985], [1.063, 1.165, -15.059], [-5.14, 5.308, -15.174], [-1.702, 1.854, -14.969], [0.4, 3.95, -14.932], [-4.482, 2.571, -14.963], [-9.769, 9.896, -12.701], [-4.222, 8.612, -12.882], [-6.291, 6.604, -12.819], [-7.005, 9.286, -12.67], [-3.524, 5.855, -12.669], [-0.778, 5.103, -12.523], [-2.884, 3.094, -12.595], [1.997, 4.36, -12.336], [-0.111, 2.317, -12.46], [-9.031, 7.209, -12.589], [-11.812, 7.894, -12.522], [-5.613, 3.863, -12.234], [-2.043, 6.171, -10.284], [1.969, 2.467, -10.277], [-2.041, 1.973, -10.254], [-6.328, 10.567, -10.36], [-6.19, 5.797, -10.262], [-8.36, 10.436, -8.685], [-8.346, 6.2, -8.745], [-4.138, 6.209, -8.655], [0.014, 6.216, -8.621], [-0.007, 2.102, -8.579], [-8.3, 8.304, -7.351], [-4.158, 4.147, -7.265], [-4.192, 8.315, -7.298], [0.027, -0.003, -7.25], [-0.009, 4.171, -7.228], [-10.349, 8.305, -5.93], [-6.256, 4.157, -5.934], [-6.254, 8.306, -5.938], [2.09, 4.156, -5.906], [-2.091, 4.156, -5.898], [-6.231, 10.385, -4.323], [-2.077, 6.231, -4.323], [-6.231, 6.231, -4.323], [-10.385, 10.385, -4.323], [-2.077, 2.077, -4.323], [-8.308, 6.231, -2.726], [0.0, 6.231, -2.726], [-4.154, 6.231, -2.726], [-8.308, 10.385, -2.726], [0.0, 2.077, -2.726], [-8.308, 8.308, -1.363], [-4.154, 4.154, -1.363], [-4.154, 8.308, -1.363], [0.0, 0.0, -1.363], [0.0, 4.154, -1.363], [-10.385, 8.308, 0.0], [-6.231, 4.154, 0.0], [-6.231, 8.308, 0.0], [2.077, 4.154, 0.0], [-2.077, 4.154, 0.0], [-6.231, 10.385, 1.597], [-2.077, 6.231, 1.597], [-6.231, 6.231, 1.597], [-10.385, 10.385, 1.597], [-2.077, 2.077, 1.597], [-8.308, 6.231, 3.195], [0.0, 6.231, 3.195], [-4.154, 6.231, 3.195], [-8.308, 10.385, 3.195], [0.0, 2.077, 3.195], [-8.308, 8.308, 4.557], [-4.154, 4.154, 4.557], [-4.154, 8.308, 4.557], [0.0, 0.0, 4.557], [0.0, 4.154, 4.557], [-10.384, 8.297, 5.914], [-6.232, 4.142, 5.921], [-6.228, 8.296, 5.918], [2.077, 4.16, 5.913], [-2.081, 4.16, 5.916], [2.077, 2.074, 7.497], [-6.216, 6.216, 7.523], [-6.215, 10.372, 7.517], [-2.095, 2.085, 7.514], [-2.09, 6.225, 7.538], [-8.307, 10.37, 9.085], [-0.003, 2.101, 9.079], [-8.291, 6.202, 9.119], [-0.007, 6.229, 9.125], [-4.16, 6.203, 9.15], [-0.018, 0.012, 10.399], [-8.305, 8.291, 10.451], [-4.134, 8.286, 10.503], [0.003, 4.153, 10.484], [-4.159, 4.124, 10.528], [-10.417, 8.325, 11.753], [-6.237, 8.333, 11.845], [2.108, 4.171, 11.807], [-2.061, 4.094, 11.879], [-2.079, 8.194, 11.913], [-6.246, 6.21, 13.413], [-6.451, 10.456, 13.442], [-10.349, 10.382, 13.431], [-1.962, 6.08, 13.643], [-1.898, 2.026, 13.582], [-8.438, 6.797, 15.108], [-4.238, 6.125, 15.325], [-8.404, 9.759, 15.304], [0.369, 5.084, 15.262], [0.21, 2.263, 15.363], [-4.792, 3.391, 15.602], [2.882, 3.949, 15.593], [-10.842, 8.123, 15.619], [-2.119, 4.006, 15.711], [-3.09, 8.623, 15.885], [-6.175, 8.254, 16.025], [-10.24, 10.181, 17.779], [-9.504, 7.411, 18.098], [-1.228, 5.352, 18.084], [1.518, 4.654, 18.013], [-3.984, 6.056, 18.227], [-7.492, 9.507, 18.184], [-0.543, 2.578, 18.058], [-3.296, 3.274, 18.174], [-6.761, 6.689, 18.319], [-8.143, 12.269, 18.102], [-6.019, 3.947, 18.312], [-4.655, 8.824, 18.307], [1.077, 3.009, 20.44], [-8.648, 10.638, 20.526], [-1.027, 0.947, 20.474], [-10.702, 8.565, 20.502], [-7.958, 7.88, 20.693], [-5.18, 7.195, 20.777], [-2.404, 6.489, 20.684], [-5.88, 9.961, 20.694], [-7.253, 5.111, 20.797], [-4.474, 4.428, 20.704], [-1.7, 3.725, 20.543], [0.356, 5.792, 20.507], [0.586, 1.409, 22.88], [-9.114, 9.045, 23.034], [2.654, 3.498, 22.903], [-7.054, 11.113, 23.043], [-8.428, 6.273, 23.161], [-5.654, 5.598, 23.2], [-2.884, 4.889, 23.053], [-6.367, 8.363, 23.183], [-3.591, 7.655, 23.172], [-0.809, 6.97, 23.055], [-2.203, 2.115, 22.9], [-0.107, 4.198, 22.902]]}}, {"contact_face": "(110)", "contact_strains_percent": [0.7, -5.0], "area_angstrom2": 69.0, "formula": "As32Au49Ga17In21", "electron_barrier_eV": 0.15, "hole_barrier_eV": 0.37, "interface_energy_J_per_m2": 0.26, "rough_electron_barriers_at_the_semiconductors_upper_and_lower_faces_from_the_field_in_its_middle_eV": [0.09, 0.2], "k_mesh": [4, 4, 1], "largest_force_eV_per_angstrom": 0.038, "relaxation_settled": true, "thickest_mixed_layer_angstrom": 0.6, "contact_atoms": 49, "contact_atoms_over_3.6_angstrom_from_the_semiconductors": 30, "structure_from_the_learned_potential": {"lattice_angstrom": [[8.308, 0.0, 0.0], [0.0, 8.308, 0.0], [-0.885, -2.794, 38.796]], "species": ["Au", "Au", "Au", "Au", "Au", "Au", "Au", "Au", "Au", "Au", "Au", "Au", "Au", "Au", "Au", "In", "In", "In", "In", "As", "As", "As", "As", "Ga", "Ga", "Ga", "Ga", "As", "As", "As", "As", "In", "In", "In", "In", "As", "As", "As", "As", "Ga", "Ga", "Ga", "Ga", "As", "As", "As", "As", "In", "In", "In", "In", "As", "As", "As", "As", "Ga", "Ga", "Ga", "Ga", "As", "As", "As", "As", "In", "In", "In", "In", "As", "As", "As", "As", "Ga", "Ga", "Ga", "Ga", "As", "As", "As", "As", "In", "In", "In", "In", "Au", "Au", "Au", "Au", "In", "Ga", "Au", "Au", "Au", "Au", "Au", "Au", "Au", "Au", "Au", "Au", "Au", "Au", "Au", "Au", "Au", "Au", "Au", "Au", "Au", "Au", "Au", "Au", "Au", "Au", "Au", "Au", "Au", "Au", "Au", "Au"], "cartesian_positions_angstrom": [[0.879, 4.159, -14.508], [4.988, 4.159, -14.455], [5.11, 6.943, -14.352], [5.109, 1.38, -14.356], [0.892, 6.939, -14.298], [0.893, 1.382, -14.3], [7.228, 2.736, -12.843], [7.226, 5.582, -12.842], [3.111, 5.786, -12.826], [3.112, 2.536, -12.828], [7.445, 8.314, -12.283], [1.964, 8.315, -12.015], [4.723, 8.314, -11.822], [1.092, 4.161, -11.709], [5.069, 4.161, -11.634], [6.228, 1.944, -10.364], [6.225, 6.378, -10.364], [2.105, 6.252, -10.228], [2.106, 2.07, -10.229], [8.281, 2.059, -8.689], [8.28, 6.261, -8.69], [4.192, 2.08, -8.648], [4.191, 6.235, -8.647], [-0.004, 0.005, -7.282], [8.298, 4.16, -7.323], [4.156, 0.003, -7.271], [4.181, 4.157, -7.274], [6.232, 8.308, -5.915], [6.249, 4.154, -5.919], [2.074, 0.0, -5.922], [2.074, 4.154, -5.944], [6.231, 6.231, -4.323], [6.231, 2.077, -4.323], [2.077, 6.231, -4.323], [2.077, 2.077, -4.323], [0.0, 6.231, -2.726], [8.308, 2.077, -2.726], [4.154, 6.231, -2.726], [4.154, 2.077, -2.726], [0.0, 0.0, -1.363], [8.308, 4.154, -1.363], [4.154, 0.0, -1.363], [4.154, 4.154, -1.363], [6.231, 8.308, 0.0], [6.231, 4.154, 0.0], [2.077, 0.0, 0.0], [2.077, 4.154, 0.0], [6.231, 6.231, 1.597], [6.231, 2.077, 1.597], [2.077, 6.231, 1.597], [2.077, 2.077, 1.597], [0.0, 6.231, 3.195], [8.308, 2.077, 3.195], [4.154, 6.231, 3.195], [4.154, 2.077, 3.195], [0.0, 0.0, 4.557], [8.308, 4.154, 4.557], [4.154, 0.0, 4.557], [4.154, 4.154, 4.557], [6.231, 8.304, 5.941], [6.231, 4.149, 5.913], [2.078, -0.005, 5.942], [2.078, 4.149, 5.913], [6.227, 2.09, 7.525], [6.228, 6.208, 7.525], [2.076, 6.208, 7.525], [2.075, 2.091, 7.525], [8.306, 6.188, 9.126], [8.306, 2.106, 9.127], [4.152, 2.108, 9.133], [4.152, 6.186, 9.132], [0.0, 8.3, 10.408], [4.154, 8.3, 10.414], [8.306, 4.147, 10.56], [4.153, 4.147, 10.572], [6.233, 8.294, 11.747], [2.076, 8.294, 11.748], [2.07, 4.141, 11.981], [6.236, 4.141, 11.983], [6.268, 1.956, 13.472], [2.033, 6.324, 13.474], [2.034, 1.958, 13.472], [6.265, 6.326, 13.475], [4.151, 1.395, 15.118], [4.148, 6.883, 15.123], [8.306, 1.509, 15.187], [8.304, 6.771, 15.188], [4.148, 4.138, 15.332], [8.302, 4.137, 15.716], [6.235, 8.291, 16.62], [2.064, 8.292, 16.619], [6.229, 5.524, 16.759], [6.228, 2.752, 16.757], [2.068, 2.752, 16.758], [2.066, 5.524, 16.76], [4.146, 6.916, 18.265], [4.145, 1.352, 18.257], [8.301, 6.922, 18.288], [8.3, 1.346, 18.28], [4.145, 4.137, 18.346], [8.3, 4.137, 18.422], [2.078, 5.53, 19.867], [6.211, 5.529, 19.864], [2.073, 8.286, 19.812], [6.211, 8.286, 19.809], [2.078, 2.747, 19.853], [6.206, 2.746, 19.85], [8.302, 6.902, 21.374], [4.135, 6.903, 21.375], [8.295, 1.365, 21.323], [4.131, 1.364, 21.345], [8.304, 4.144, 21.412], [4.135, 4.144, 21.401], [6.215, 8.285, 22.874], [2.052, 8.275, 22.904], [6.214, 2.756, 22.886], [2.056, 2.766, 22.917], [6.246, 5.525, 22.959], [2.072, 5.524, 23.006]]}, "structure_relaxed_in_r2scan": {"lattice_angstrom": [[8.308, 0.0, 0.0], [0.0, 8.308, 0.0], [-0.969, -2.758, 38.731]], "species": ["Au", "Au", "Au", "Au", "Au", "Au", "Au", "Au", "Au", "Au", "Au", "Au", "Au", "Au", "Au", "In", "In", "In", "In", "As", "As", "As", "As", "Ga", "Ga", "Ga", "Ga", "As", "As", "As", "As", "In", "In", "In", "In", "As", "As", "As", "As", "Ga", "Ga", "Ga", "Ga", "As", "As", "As", "As", "In", "In", "In", "In", "As", "As", "As", "As", "Ga", "Ga", "Ga", "Ga", "As", "As", "As", "As", "In", "In", "In", "In", "As", "As", "As", "As", "Ga", "Ga", "Ga", "Ga", "As", "As", "As", "As", "In", "In", "In", "In", "Au", "Au", "Au", "Au", "In", "Ga", "Au", "Au", "Au", "Au", "Au", "Au", "Au", "Au", "Au", "Au", "Au", "Au", "Au", "Au", "Au", "Au", "Au", "Au", "Au", "Au", "Au", "Au", "Au", "Au", "Au", "Au", "Au", "Au", "Au", "Au"], "cartesian_positions_angstrom": [[0.927, 4.149, -14.518], [5.04, 4.144, -14.459], [5.149, 6.93, -14.34], [5.158, 1.37, -14.365], [0.913, 6.925, -14.283], [0.922, 1.376, -14.305], [7.264, 2.737, -12.852], [7.256, 5.56, -12.844], [3.149, 5.775, -12.822], [3.168, 2.515, -12.812], [7.415, 8.31, -12.33], [1.943, 8.314, -12.045], [4.698, 8.315, -11.825], [1.126, 4.152, -11.719], [5.113, 4.159, -11.632], [6.204, 1.91, -10.4], [6.204, 6.4, -10.396], [2.089, 6.27, -10.248], [2.082, 2.033, -10.241], [8.248, 2.06, -8.691], [8.255, 6.273, -8.694], [4.178, 2.089, -8.651], [4.178, 6.248, -8.646], [-0.026, 0.01, -7.284], [8.281, 4.166, -7.339], [4.138, 0.013, -7.278], [4.166, 4.164, -7.283], [6.215, 8.31, -5.908], [6.238, 4.157, -5.916], [2.058, 0.003, -5.92], [2.059, 4.156, -5.945], [6.231, 6.231, -4.323], [6.231, 2.077, -4.323], [2.077, 6.231, -4.323], [2.077, 2.077, -4.323], [0.0, 6.231, -2.726], [8.308, 2.077, -2.726], [4.154, 6.231, -2.726], [4.154, 2.077, -2.726], [0.0, 0.0, -1.363], [8.308, 4.154, -1.363], [4.154, 0.0, -1.363], [4.154, 4.154, -1.363], [6.231, 8.308, 0.0], [6.231, 4.154, 0.0], [2.077, 0.0, 0.0], [2.077, 4.154, 0.0], [6.231, 6.231, 1.597], [6.231, 2.077, 1.597], [2.077, 6.231, 1.597], [2.077, 2.077, 1.597], [0.0, 6.231, 3.195], [8.308, 2.077, 3.195], [4.154, 6.231, 3.195], [4.154, 2.077, 3.195], [0.0, 0.0, 4.557], [8.308, 4.154, 4.557], [4.154, 0.0, 4.557], [4.154, 4.154, 4.557], [6.232, 8.303, 5.936], [6.232, 4.149, 5.912], [2.08, -0.005, 5.937], [2.079, 4.149, 5.913], [6.235, 2.086, 7.521], [6.233, 6.21, 7.522], [2.084, 6.21, 7.523], [2.086, 2.086, 7.524], [8.312, 6.186, 9.116], [8.314, 2.1, 9.116], [4.163, 2.101, 9.126], [4.16, 6.185, 9.126], [0.01, 8.296, 10.409], [4.165, 8.296, 10.422], [8.32, 4.142, 10.551], [4.167, 4.142, 10.568], [6.247, 8.294, 11.757], [2.083, 8.292, 11.75], [2.085, 4.134, 11.949], [6.254, 4.14, 11.954], [6.258, 1.961, 13.485], [2.033, 6.312, 13.473], [2.03, 1.955, 13.479], [6.261, 6.316, 13.484], [4.146, 1.402, 15.126], [4.147, 6.878, 15.124], [8.303, 1.531, 15.205], [8.312, 6.727, 15.209], [4.153, 4.143, 15.31], [8.305, 4.138, 15.709], [6.25, 8.295, 16.643], [2.06, 8.29, 16.641], [6.218, 5.532, 16.868], [6.227, 2.757, 16.854], [2.072, 2.755, 16.852], [2.072, 5.527, 16.88], [4.145, 6.932, 18.309], [4.145, 1.342, 18.289], [8.3, 6.931, 18.333], [8.309, 1.339, 18.323], [4.149, 4.141, 18.392], [8.304, 4.143, 18.471], [2.083, 5.531, 19.9], [6.215, 5.532, 19.892], [2.083, 8.289, 19.836], [6.217, 8.29, 19.827], [2.089, 2.758, 19.871], [6.208, 2.756, 19.862], [8.301, 6.916, 21.375], [4.124, 6.916, 21.37], [8.298, 1.376, 21.291], [4.122, 1.372, 21.327], [8.301, 4.154, 21.435], [4.122, 4.152, 21.41], [6.189, 8.301, 22.823], [2.025, 8.282, 22.876], [6.191, 2.771, 22.84], [2.037, 2.784, 22.887], [6.212, 5.536, 22.916], [2.043, 5.535, 22.992]]}}, {"contact_face": "(100)", "contact_strains_percent": [0.7, 0.7], "area_angstrom2": 86.3, "formula": "As40Au71Ga20In26", "electron_barrier_eV": -0.0, "hole_barrier_eV": 0.52, "interface_energy_J_per_m2": 0.54, "rough_electron_barriers_at_the_semiconductors_upper_and_lower_faces_from_the_field_in_its_middle_eV": [0.09, -0.09], "k_mesh": [4, 4, 1], "largest_force_eV_per_angstrom": 0.029, "relaxation_settled": true, "thickest_mixed_layer_angstrom": 0.1, "contact_atoms": 71, "contact_atoms_over_3.6_angstrom_from_the_semiconductors": 50, "structure_from_the_learned_potential": {"lattice_angstrom": [[4.154, 8.308, 0.0], [-8.308, 4.154, 0.0], [-0.404, 5.222, 40.618]], "species": ["Au", "Au", "Au", "Au", "Au", "Au", "Au", "Au", "Au", "Au", "Au", "Au", "Au", "Au", "Au", "Au", "Au", "Au", "Au", "Au", "In", "Au", "In", "In", "In", "In", "In", "As", "As", "As", "As", "As", "Ga", "Ga", "Ga", "Ga", "Ga", "As", "As", "As", "As", "As", "In", "In", "In", "In", "In", "As", "As", "As", "As", "As", "Ga", "Ga", "Ga", "Ga", "Ga", "As", "As", "As", "As", "As", "In", "In", "In", "In", "In", "As", "As", "As", "As", "As", "Ga", "Ga", "Ga", "Ga", "Ga", "As", "As", "As", "As", "As", "In", "In", "In", "In", "In", "As", "As", "As", "As", "As", "Ga", "Ga", "Ga", "Ga", "Ga", "As", "As", "As", "As", "As", "In", "In", "In", "In", "In", "Au", "Au", "Au", "Au", "Au", "Au", "Au", "Au", "Au", "Au", "Au", "Au", "Au", "Au", "Au", "Au", "Au", "Au", "Au", "Au", "Au", "Au", "Au", "Au", "Au", "Au", "Au", "Au", "Au", "Au", "Au", "Au", "Au", "Au", "Au", "Au", "Au", "Au", "Au", "Au", "Au", "Au", "Au", "Au", "Au", "Au", "Au", "Au", "Au", "Au"], "cartesian_positions_angstrom": [[-5.973, 3.869, -14.772], [3.548, 8.404, -14.727], [-2.273, 9.223, -14.724], [0.601, 8.8, -14.671], [-3.091, 3.51, -14.702], [-5.558, 6.798, -14.646], [-5.207, 9.636, -14.643], [-0.141, 3.076, -14.626], [-2.68, 6.365, -14.583], [0.141, 5.892, -14.563], [-1.826, 1.835, -12.775], [-3.466, 10.847, -12.718], [-0.556, 10.651, -12.673], [-7.168, 5.441, -12.689], [1.833, 7.062, -12.658], [-1.112, 7.708, -12.459], [-4.347, 5.161, -12.488], [1.492, 4.201, -12.405], [-1.477, 4.652, -12.401], [-3.92, 8.001, -12.375], [3.658, 8.411, -10.844], [0.87, 8.743, -10.716], [-2.153, 9.84, -10.529], [-6.081, 6.538, -10.436], [-2.125, 6.304, -10.326], [1.927, 5.745, -10.194], [-2.037, 2.992, -10.213], [-4.148, 10.328, -8.747], [-0.094, 10.396, -8.78], [0.078, 2.145, -8.728], [-4.159, 6.28, -8.661], [-0.08, 6.229, -8.599], [-4.184, 4.188, -7.314], [-4.13, 8.321, -7.243], [0.01, 0.016, -7.35], [-0.013, 4.169, -7.23], [0.062, 8.351, -7.304], [-6.243, 4.148, -5.951], [2.087, 4.156, -5.911], [2.116, 8.314, -5.946], [-2.11, 4.142, -5.93], [-2.036, 8.32, -5.928], [-2.077, 10.385, -4.323], [-6.231, 6.231, -4.323], [2.077, 6.231, -4.323], [-2.077, 2.077, -4.323], [-2.077, 6.231, -4.323], [-4.154, 2.077, -2.726], [-4.154, 6.231, -2.726], [-4.154, 10.385, -2.726], [0.0, 2.077, -2.726], [0.0, 6.231, -2.726], [-4.154, 4.154, -1.363], [-4.154, 8.308, -1.363], [0.0, 0.0, -1.363], [0.0, 4.154, -1.363], [0.0, 8.308, -1.363], [-6.231, 4.154, 0.0], [2.077, 4.154, 0.0], [2.077, 8.308, 0.0], [-2.077, 4.154, 0.0], [-2.077, 8.308, 0.0], [-2.077, 10.385, 1.597], [-6.231, 6.231, 1.597], [2.077, 6.231, 1.597], [-2.077, 2.077, 1.597], [-2.077, 6.231, 1.597], [-4.154, 2.077, 3.195], [-4.154, 6.231, 3.195], [-4.154, 10.385, 3.195], [0.0, 2.077, 3.195], [0.0, 6.231, 3.195], [-4.154, 4.154, 4.557], [-4.154, 8.308, 4.557], [0.0, 0.0, 4.557], [0.0, 4.154, 4.557], [0.0, 8.308, 4.557], [-6.231, 4.136, 5.919], [2.08, 4.155, 5.925], [2.076, 8.301, 5.927], [-2.077, 4.16, 5.921], [-2.077, 8.304, 5.933], [-6.22, 6.217, 7.499], [-2.098, 2.082, 7.508], [-2.061, 6.226, 7.536], [-2.099, 10.38, 7.537], [2.078, 6.228, 7.535], [0.0, 2.073, 9.068], [-4.153, 6.187, 9.122], [-4.166, 2.102, 9.131], [0.009, 6.261, 9.147], [-4.164, 10.346, 9.154], [0.039, 4.137, 10.432], [-0.028, 0.012, 10.441], [-4.155, 8.226, 10.503], [-0.006, 8.366, 10.512], [-4.168, 4.148, 10.536], [-2.007, 4.119, 11.85], [2.092, 8.39, 11.86], [-6.245, 8.222, 11.871], [-6.3, 4.174, 11.879], [-2.085, 8.25, 11.896], [2.078, 6.234, 13.347], [-2.58, 10.377, 13.376], [-1.609, 6.136, 13.465], [-1.762, 2.141, 13.578], [-6.515, 6.184, 13.61], [-4.517, 10.33, 15.407], [0.409, 6.526, 15.42], [0.176, 3.637, 15.449], [-0.111, 0.775, 15.451], [-2.699, 4.096, 15.576], [-5.488, 4.488, 15.635], [-5.167, 7.45, 15.633], [1.044, 9.414, 15.668], [-1.675, 9.893, 15.809], [-2.416, 7.069, 15.81], [2.359, 7.748, 17.523], [1.854, 4.965, 17.538], [-3.105, 11.625, 17.658], [-1.006, 5.273, 17.673], [-1.41, 2.396, 17.687], [-6.845, 6.196, 17.698], [-0.533, 8.171, 17.729], [-3.574, 8.721, 17.731], [-3.944, 5.737, 17.777], [-4.283, 2.871, 17.768], [-2.252, 6.998, 19.755], [-2.654, 4.087, 19.795], [1.082, 9.464, 19.745], [0.672, 6.554, 19.72], [-5.185, 7.434, 19.759], [-5.601, 4.508, 19.783], [-1.841, 9.907, 19.741], [0.242, 3.674, 19.745], [-0.198, 0.767, 19.735], [-4.768, 10.344, 19.718], [-3.917, 5.75, 21.831], [-4.342, 2.836, 21.831], [-0.592, 8.241, 21.81], [-1.007, 5.338, 21.828], [-6.833, 6.169, 21.823], [-3.094, 11.571, 21.809], [-3.499, 8.668, 21.805], [-1.436, 2.421, 21.828], [2.308, 7.829, 21.802], [1.899, 4.928, 21.806], [-5.592, 4.48, 23.896], [-1.841, 9.909, 23.895], [-2.254, 7.008, 23.897], [-2.699, 4.073, 23.905], [-0.194, 0.762, 23.89], [-4.733, 10.355, 23.867], [-5.146, 7.412, 23.859], [1.054, 9.498, 23.904], [0.652, 6.606, 23.875], [0.226, 3.664, 23.865]]}, "structure_relaxed_in_r2scan": {"lattice_angstrom": [[4.154, 8.308, 0.0], [-8.308, 4.154, 0.0], [-0.388, 5.186, 40.582]], "species": ["Au", "Au", "Au", "Au", "Au", "Au", "Au", "Au", "Au", "Au", "Au", "Au", "Au", "Au", "Au", "Au", "Au", "Au", "Au", "Au", "In", "Au", "In", "In", "In", "In", "In", "As", "As", "As", "As", "As", "Ga", "Ga", "Ga", "Ga", "Ga", "As", "As", "As", "As", "As", "In", "In", "In", "In", "In", "As", "As", "As", "As", "As", "Ga", "Ga", "Ga", "Ga", "Ga", "As", "As", "As", "As", "As", "In", "In", "In", "In", "In", "As", "As", "As", "As", "As", "Ga", "Ga", "Ga", "Ga", "Ga", "As", "As", "As", "As", "As", "In", "In", "In", "In", "In", "As", "As", "As", "As", "As", "Ga", "Ga", "Ga", "Ga", "Ga", "As", "As", "As", "As", "As", "In", "In", "In", "In", "In", "Au", "Au", "Au", "Au", "Au", "Au", "Au", "Au", "Au", "Au", "Au", "Au", "Au", "Au", "Au", "Au", "Au", "Au", "Au", "Au", "Au", "Au", "Au", "Au", "Au", "Au", "Au", "Au", "Au", "Au", "Au", "Au", "Au", "Au", "Au", "Au", "Au", "Au", "Au", "Au", "Au", "Au", "Au", "Au", "Au", "Au", "Au", "Au", "Au", "Au"], "cartesian_positions_angstrom": [[-5.955, 3.884, -14.792], [3.572, 8.415, -14.718], [-2.274, 9.236, -14.712], [0.578, 8.797, -14.671], [-3.102, 3.51, -14.733], [-5.541, 6.824, -14.646], [-5.18, 9.659, -14.628], [-0.12, 3.1, -14.629], [-2.683, 6.374, -14.576], [0.136, 5.911, -14.548], [-1.826, 1.856, -12.807], [-3.429, 10.888, -12.718], [-0.556, 10.661, -12.698], [-7.126, 5.444, -12.69], [1.836, 7.084, -12.662], [-1.123, 7.711, -12.432], [-4.329, 5.173, -12.506], [1.512, 4.202, -12.388], [-1.451, 4.669, -12.418], [-3.915, 8.027, -12.38], [3.675, 8.445, -10.86], [0.884, 8.777, -10.732], [-2.17, 9.775, -10.532], [-6.121, 6.584, -10.407], [-2.101, 6.268, -10.305], [1.918, 5.787, -10.209], [-2.033, 3.031, -10.228], [-4.154, 10.315, -8.736], [-0.1, 10.361, -8.786], [0.064, 2.136, -8.702], [-4.165, 6.267, -8.669], [-0.078, 6.212, -8.564], [-4.2, 4.172, -7.326], [-4.136, 8.313, -7.249], [0.01, -0.003, -7.345], [-0.024, 4.158, -7.21], [0.045, 8.343, -7.298], [-6.249, 4.147, -5.942], [2.084, 4.153, -5.902], [2.11, 8.311, -5.94], [-2.135, 4.137, -5.924], [-2.044, 8.314, -5.918], [-2.077, 10.385, -4.323], [-6.231, 6.231, -4.323], [2.077, 6.231, -4.323], [-2.077, 2.077, -4.323], [-2.077, 6.231, -4.323], [-4.154, 2.077, -2.726], [-4.154, 6.231, -2.726], [-4.154, 10.385, -2.726], [0.0, 2.077, -2.726], [0.0, 6.231, -2.726], [-4.154, 4.154, -1.363], [-4.154, 8.308, -1.363], [0.0, 0.0, -1.363], [0.0, 4.154, -1.363], [0.0, 8.308, -1.363], [-6.231, 4.154, 0.0], [2.077, 4.154, 0.0], [2.077, 8.308, 0.0], [-2.077, 4.154, 0.0], [-2.077, 8.308, 0.0], [-2.077, 10.385, 1.597], [-6.231, 6.231, 1.597], [2.077, 6.231, 1.597], [-2.077, 2.077, 1.597], [-2.077, 6.231, 1.597], [-4.154, 2.077, 3.195], [-4.154, 6.231, 3.195], [-4.154, 10.385, 3.195], [0.0, 2.077, 3.195], [0.0, 6.231, 3.195], [-4.154, 4.154, 4.557], [-4.154, 8.308, 4.557], [0.0, 0.0, 4.557], [0.0, 4.154, 4.557], [0.0, 8.308, 4.557], [-6.234, 4.141, 5.912], [2.079, 4.162, 5.92], [2.075, 8.306, 5.92], [-2.077, 4.165, 5.913], [-2.078, 8.308, 5.927], [-6.222, 6.223, 7.498], [-2.095, 2.087, 7.504], [-2.062, 6.23, 7.534], [-2.1, 10.386, 7.535], [2.078, 6.234, 7.535], [-0.002, 2.082, 9.062], [-4.157, 6.195, 9.113], [-4.165, 2.114, 9.119], [0.007, 6.271, 9.14], [-4.164, 10.355, 9.149], [0.032, 4.147, 10.434], [-0.03, 0.024, 10.442], [-4.15, 8.235, 10.498], [-0.013, 8.38, 10.504], [-4.167, 4.156, 10.532], [-2.018, 4.137, 11.846], [2.081, 8.398, 11.84], [-6.244, 8.234, 11.844], [-6.296, 4.189, 11.864], [-2.085, 8.282, 11.88], [2.074, 6.242, 13.353], [-2.634, 10.402, 13.387], [-1.567, 6.175, 13.45], [-1.752, 2.143, 13.563], [-6.511, 6.206, 13.593], [-4.522, 10.34, 15.418], [0.389, 6.502, 15.418], [0.164, 3.607, 15.449], [-0.113, 0.786, 15.422], [-2.703, 4.087, 15.582], [-5.494, 4.49, 15.637], [-5.171, 7.415, 15.649], [1.032, 9.45, 15.673], [-1.683, 9.897, 15.815], [-2.43, 7.028, 15.82], [2.357, 7.752, 17.516], [1.858, 4.955, 17.548], [-3.108, 11.639, 17.671], [-1.0, 5.254, 17.69], [-1.407, 2.39, 17.704], [-6.852, 6.201, 17.719], [-0.536, 8.173, 17.75], [-3.586, 8.702, 17.751], [-3.946, 5.72, 17.81], [-4.292, 2.877, 17.794], [-2.242, 6.991, 19.768], [-2.647, 4.078, 19.806], [1.085, 9.448, 19.745], [0.676, 6.545, 19.722], [-5.186, 7.435, 19.768], [-5.602, 4.502, 19.792], [-1.836, 9.9, 19.741], [0.244, 3.671, 19.766], [-0.204, 0.755, 19.749], [-4.77, 10.349, 19.717], [-3.91, 5.751, 21.838], [-4.33, 2.814, 21.823], [-0.583, 8.22, 21.81], [-1.011, 5.323, 21.829], [-6.817, 6.154, 21.812], [-3.08, 11.56, 21.798], [-3.49, 8.671, 21.785], [-1.432, 2.413, 21.827], [2.303, 7.826, 21.794], [1.904, 4.927, 21.803], [-5.583, 4.449, 23.872], [-1.827, 9.885, 23.868], [-2.227, 6.989, 23.886], [-2.691, 4.062, 23.907], [-0.178, 0.748, 23.868], [-4.722, 10.35, 23.827], [-5.133, 7.389, 23.83], [1.072, 9.506, 23.893], [0.667, 6.6, 23.86], [0.241, 3.644, 23.834]]}}], "notes_on_the_results": {"notes": ["at electron barriers under 0.17 eV the Fermi level is inside r²SCAN's own conduction band, whose electrons may hold the barrier up", "the search could add or remove atoms at the chemical potentials given, as if from a reservoir, and the interface energy includes what that gained; had the two crystals been their only source, with pure elements left over or the alloy's proportions shifted, the same cells would give 0.57 J/m², or less if those elements reacted in turn", "along (001) this ordered alloy is a stack of pure planes, and the search tried only three of each face's four endings, so which parent compound's layer meets the contact, and a surplus of up to a plane, may come from that limit or from only a slight preference", "the calculated gap is 0.2 to 0.4 eV narrower than the measured one"]}, "run_times": ["structure search with the learned potential PET-MAD, 6 runs (114 to 157 atoms): 383 to 698 s each on 16 vCPUs (AMD EPYC, Intel Xeon).", "r²SCAN relaxation in our DFT code, 4 runs (119 to 157 atoms): 193 to 509 s each on 16 vCPUs (AMD EPYC, Intel Xeon).", "r²SCAN single point in our DFT code (124 atoms): 2,618 s on 16 vCPUs (AMD EPYC).", "r²SCAN single point in our DFT code, 2 runs (156 to 157 atoms): 219 to 328 s each on 60 vCPUs (AMD EPYC, Intel Xeon).", "r²SCAN single point in our DFT code (119 atoms): 334 s on 16 vCPUs (AMD EPYC)."]}